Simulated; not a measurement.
{"formula": "CuC6O6S2F4·6H2O", "space_group": "P-1", "property": "effective masses", "method": {"name": "r²SCAN+rVV10 without spin–orbit coupling or phonons, as the bare bands' conductivity masses, averaged over each edge's carriers at 300 K", "program": "The DFT code and BoltzTraP2 26.3.1"}, "notes": ["A carrier's mass is the harmonic mean over directions.", "The distance to the next band is the least at one k-point, among the states within 0.1 eV of the edge.", "A density-of-states mass is that of one band with both spins which would hold as many carriers.", "The moments are held in their order, which a real crystal may have lost at 300 K. Another order, even of nearly the same energy, can halve or double a heavy mass.", "Values are capped at 50 mₑ. A heavier mass is only rough, and the interpolation's noise can make it far too light.", "Coordinates of k are in the reciprocal axes of the conventional cell.", "The remaining notes are on the crystal's structure and ground state.", "r²SCAN binds monovalent Cu in oxides too weakly against divalent Cu and the metal, by about 0.1 eV for each Cu atom in our test against measurement. So it makes Cu₂O unstable against CuO and Cu, though the real one is stable.", "Without a U, the gap in r²SCAN+rVV10 of a compound with moments on an open d shell can be several times too narrow.", "r²SCAN+rVV10 can choose the wrong magnetic order, or give one to a crystal that really has none."], "caution": "Some of these results are doubtful; see the notes after them.", "values": {"electron_mass_mₑ": "over 50", "electron_masses_by_direction_mₑ": {"at 2° from a": "over 50", "at 3° from the normal to the ac plane": "over 50", "normal to the ab plane": "over 50"}, "electron_density_of_states_mass_mₑ": 12, "effective_density_of_conduction_states_at_300_K_per_cm3": 1.1e+21, "conduction_bottom_at": "zone-boundary point k = (0.5, 0.5, 0.5)", "distance_to_the_next_conduction_band_of_its_spin_eV": 1.6, "distance_to_the_conduction_bottom_of_the_other_spin_eV": 1.63, "hole_mass_mₑ": "over 50", "hole_masses_by_direction_mₑ": {"at 9° from a": "over 50", "at 9° from the normal to the ac plane": "over 50", "normal to the ab plane": "over 50"}, "hole_density_of_states_mass_mₑ": 15, "effective_density_of_valence_states_at_300_K_per_cm3": 1.4e+21, "valence_top_at": "zone-boundary point k = (0, 0.5, −0.5)", "distance_to_the_next_valence_band_of_its_spin_eV": 0.52, "distance_to_the_valence_top_of_the_other_spin_eV": 0.55}, "structure": {"cell": {"a": 4.983, "b": 7.439, "c": 10.542, "alpha": 88.27, "beta": 76.03, "gamma": 73.04}, "sites": [["Cu", "1a", 0, 0, 0], ["H", "2i", 0.0906, 0.2877, 0.0879], ["H", "2i", 0.1037, 0.681, 0.1028], ["H", "2i", 0.3088, 0.7818, 0.143], ["H", "2i", 0.3492, 0.1163, 0.1094], ["H", "2i", 0.4152, 0.031, 0.7517], ["H", "2i", 0.4109, 0.8174, 0.7621], ["C", "2i", 0.0392, 0.6509, 0.557], ["C", "2i", 0.1095, 0.3215, 0.5407], ["C", "2i", 0.1542, 0.472, 0.5989], ["O", "2i", 0.0858, 0.4818, 0.849], ["O", "2i", 0.2138, 0.7713, 0.0738], ["O", "2i", 0.2018, 0.1583, 0.057], ["O", "2i", 0.3966, 0.9305, 0.8112], ["O", "2i", 0.4835, 0.5831, 0.7162], ["O", "2i", 0.5142, 0.2524, 0.7198], ["S", "2i", 0.3258, 0.4455, 0.7313], ["F", "2i", 0.061, 0.8032, 0.6121], ["F", "2i", 0.2067, 0.1456, 0.5759]], "relaxed_in": "r²SCAN+rVV10", "starting_structure": "a measured one from the Crystallography Open Database"}, "ground_state": {"method": "r²SCAN+rVV10", "program": "dft", "energy_above_hull_meV_per_atom": 205, "magnetic_order": "ferromagnetic", "kind_of_order_is_decided_in_this_method": false}, "notes_on_the_results": {"notes": ["Electrons, whose edge lies at the zone-boundary point k = (0.5, 0.5, 0.5): 55 mₑ at 2° from a, 96 at 3° from the normal to the ac plane and 46000 normal to the ab plane, with a harmonic mean of 100. Their density-of-states mass, that of one band with both spins which would hold as many carriers as all their valleys do, is 12.1 mₑ. At the edge's own wavevector, the next band of its spin lies 1.64 eV higher. Among the states within 0.1 eV of the edge, that vertical distance falls to about 1.60 eV. The other spin's edge lies about 1.63 eV higher.", "Holes, whose edge lies at the zone-boundary point k = (0, 0.5, −0.5): 100 mₑ at 9° from a, 250 at 9° from the normal to the ac plane and 47000 normal to the ab plane, with a harmonic mean of 220. Their density-of-states mass, that of one band with both spins which would hold as many carriers as all their valleys do, is 14.6 mₑ. At the edge's own wavevector, the next band of its spin lies 0.56 eV lower. Among the states within 0.1 eV of the edge, that vertical distance falls to about 0.52 eV. The other spin's edge lies about 0.55 eV lower.", "HSE06 puts the conduction bottom at zone-boundary point k = (0.5, 0.5, 0), so the electrons' masses may differ from these.", "HSE06 puts the valence top at zone-boundary point k = (0.5, 0, 0), so the holes' masses may differ from these.", "The gap of these bands, 1.66 eV, is well under HSE06's, 4.16, but HSE06 can overstate the gaps of such compounds, so either may be the nearer.", "The remaining notes are on the crystal's structure and ground state.", "Its volume ends 7% smaller than in the measured structure from which it began. The calculation leaves out thermal and zero-point expansion.", "The magnetic order is undecided, since the lowest states are too close to rank with confidence."], "on_the_method": {"known_error": "We have no test on magnets or on crystals of molecules or on bands as narrow as its electrons' and holes', whose masses depend strongly on the functional, and whose real carriers often hop as small polarons."}}, "run_times": {"this_property": ["r²SCAN+rVV10 single point with band energies, 4 runs (37 atoms, 112 k-points, spin-polarised): from 38 s (bands at 40 k-points) to 83 s (bands at 86 k-points) on 16 vCPUs (AMD EPYC), summing to 4.1 min.", "BoltzTraP2, band interpolation and Boltzmann transport (37 atoms, 2 bands, 86 irreducible k-points): 3 s on 4 vCPUs (AMD EPYC).", "Together these used 66 vCPU-minutes."]}}